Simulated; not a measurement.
{"formula": "Hg4MnTe5", "space_group": "I-4", "property": "orbital make-up of the electronic states", "method": {"name": "r²SCAN+rVV10, with Löwdin's projections of the states", "program": "our DFT code", "known_error": "In our tests on 61 crystals, our DFT code and VASP agreed within 0.05 eV on a centre and 1 point on a share nine times in ten, but another choice of orbitals often changes a share by 10 to 60% of itself, and typically moves a centre by 0.1 eV, or by 0.3 for an early metal's d and 0.7 for a metal's p."}, "notes": ["Our DFT code projects the states on free atoms' orbitals, made orthogonal by Löwdin's method, and our own script averages over energy, so counts and shares are approximate.", "A shell's centre is the mean energy of the middle 80% of its filled states, over all its element's atoms, and its marks are the means around their 10% and 90% points. Its count includes its share of the bonds, so a formally empty shell has one too.", "Energies are from the valence-band top, and states are counted down to −12 eV, or −17 for Hg 5d, Te 5s and Te 5p. A shell may have gaps between its marks, so its centre is a mean and needn't be a level. Weight in a distant band can pull a mark far out, and the centre too.", "The shares of the highest filled and the lowest empty state are means over any states that are degenerate with them. Those within 0.3 eV can differ, since a flatter band nearby can outweigh that state.", "These states are calculated without spin–orbit coupling, which would split Hg 5d and Te 5p, and could mix or swap the make-up of the band edges.", "The remaining notes are on the crystal's structure and ground state.", "The ground state's band edges weren't searched for again with spin–orbit coupling, so its gap with that may be too wide. The ground state's two gaps alone don't show whether spin–orbit coupling has inverted the bands.", "r²SCAN+rVV10 can choose the wrong magnetic order, or give one to a crystal that really has none."], "caution": "Some of these results are doubtful; see the notes after them.", "structure": {"cell": {"a": 10.235, "c": 6.471}, "sites": [["Hg", "8g", 0.0994, 0.2975, 0.5013], ["Mn", "2a", 0, 0, 0], ["Te", "2c", 0, 0.5, 0.25], ["Te", "8g", 0.0969, 0.8056, 0.7599]], "relaxed_in": "r²SCAN+rVV10", "starting_structure": "a calculated one, made by putting other elements into a structure from the Materials Project or the Crystallography Open Database and relaxing it with the learned potential PET-OMat"}, "values": {"filled_shells": {"Hg 5d": {"electrons_per_atom": 10.0, "centre_eV": -6.92, "lower_mark_eV": -7.2, "upper_mark_eV": -6.2}, "Mn 3d": {"electrons_per_atom": 5.4, "centre_eV": -3.16, "lower_mark_eV": -3.9, "upper_mark_eV": -1.4}, "Te 5s": {"electrons_per_atom": 1.9, "centre_eV": -11.21, "lower_mark_eV": -11.6, "upper_mark_eV": -7.4}, "Te 5p": {"electrons_per_atom": 4.9, "centre_eV": -2.36, "lower_mark_eV": -5.7, "upper_mark_eV": -0.7}}, "shares_within_0.3_eV_of_the_valence_band_top_percent": {"Te 5p": 80, "Mn 3d": 9, "Hg 5d": 6, "the rest": 4}, "shares_within_0.3_eV_of_the_conduction_band_bottom_percent": {"Te 5s": 21, "Te 5p": 19, "Mn 3d": 4, "Hg 5d": 1, "the rest": 56}, "shares_of_the_highest_filled_state_percent": {"Te 5p": 78, "Mn 3d": 12, "Hg 5d": 7, "the rest": 3}, "shares_of_the_lowest_empty_state_percent": {"Te 5s": 26, "Te 5p": 9, "the rest": 65}}, "ground_state": {"method": "r²SCAN+rVV10", "program": "our DFT code", "energy_above_hull_meV_per_atom": 9, "magnetic_order": "antiferromagnetic"}, "notes_on_the_results": {"notes": ["At the conduction-band bottom the band is so light that few k-points lie near it, so the shares within 0.3 eV of it may be off by 10 points.", "The rest of the states lies in shells that aren't named, such as most elements' outer s, or in no orbital, as between the atoms. At the conduction-band bottom it is so large that the named shells are a poor description. Most metals' empty p shells aren't projected on, so their neighbours' counts and shares take in part of that weight.", "The remaining notes are on the crystal's structure and ground state.", "Calculated moments can open a gap as narrow as this crystal's in one that is really a metal, as r²SCAN's do in TaSe₂, though a real gap may also be wider."]}, "run_times": {"this_property": ["Our DFT code, r²SCAN+rVV10 single point with density of states (20 atoms, 45 k-points, 324-point k-mesh for the density of states, spin-polarised): 6.2 min on 16 vCPUs (Intel Xeon)."]}}